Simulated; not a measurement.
{"formula": "MgCd2Te3", "space_group": "Cc", "property": "phonon spectrum", "method": {"name": "harmonic phonons by finite displacements in r²SCAN+rVV10", "program": "The DFT code for the forces and phonopy 4.13 for the dynamical matrices, with our own scripts for the force constants, their interpolation and the sums", "known_error": "In our tests of r²SCAN on insulators without moments, the highest optical frequency at Γ, without any longitudinal shift, was typically 1.3% from the measured one (91 crystals) and the entropy at 298 K 1.2% (62), with nine in ten within about 6 and 4%, but one soft polar mode was 30% too low. Those tests had phonopy's usual interpolation, and not this one, which hasn't been tested against measurement. It's least sure for the softest sound waves, which it can make too stiff or too soft, and so for the displacements, above all in layers, chains or molecules."}, "notes": ["The force constants are from frozen waves at 6 distinct wavevectors, on a superlattice that is at least 15 Å across.", "The LO–TO splitting is from Born charges and ε∞ found by perturbation theory with r²SCAN.", "The optical frequencies at Γ are without the shift of the longitudinal modes.", "The sums over the modes are given whether or not the crystal survives to each temperature, and leave out anharmonicity and thermal expansion.", "An instability between the calculated wavevectors could be missed, as could a weak one to a uniform strain.", "The Debye temperature is that of a Debye spectrum with the same mean frequency, and can lie far from the usual one, which rests on the sound waves.", "Wavevectors q are in the reciprocal axes of the conventional cell. After ≡ comes the shortest equivalent one.", "The values leave out spin–orbit coupling.", "The remaining notes are on the crystal's structure and ground state.", "The gap in r²SCAN+rVV10 is typically 20 to 30% too narrow, by our tests.", "With spin–orbit coupling a gap in r²SCAN+rVV10 is usually too narrow, so it needn't be nearer the real one than the gap without."], "structure": {"cell": {"a": 7.946, "b": 13.766, "c": 7.953, "beta": 109.47}, "sites": [["Mg", "4a", 0, 0.0829, 0], ["Cd", "4a", 0.0007, 0.2493, 0.5018], ["Cd", "4a", 0.0013, 0.4166, 0.0012], ["Te", "4a", 0.3715, 0.0836, 0.1244], ["Te", "4a", 0.3776, 0.2522, 0.6251], ["Te", "4a", 0.3784, 0.4189, 0.1291]], "relaxed_in": "r²SCAN+rVV10", "starting_structure": "a calculated one from the Alexandria database"}, "values": {"has_imaginary_modes": false, "highest_frequency_cm-1": 266, "optical_frequencies_at_gamma_cm-1": [29, 30, 37, 40, 43, 47, 55, 56, 60, 63, 109, 114, 114, 116, 118, 135, 136, 136, 136, 142, 143, 144, 145, 148, 150, 150, 150, 244, 246, 248, 249, 250, 259], "highest_longitudinal_frequency_at_gamma_cm-1": 266, "frequencies_at_zone_boundary_cm-1": {"q = (0, 0, 1/2)": [25, 25, 25, 25, 38, 38, 46, 46, 56, 56, 60, 60, 77, 77, 114, 114, 115, 115, 135, 135, 136, 136, 144, 144, 147, 147, 150, 150, 154, 154, 244, 244, 249, 249, 262, 262], "q = (1, 0, 0) ≡ (0, 1, 0)": [25, 27, 30, 31, 37, 37, 38, 39, 47, 50, 56, 60, 73, 79, 112, 114, 116, 128, 135, 137, 140, 142, 142, 143, 145, 146, 149, 151, 152, 152, 244, 245, 253, 254, 256, 262], "q = (1/2, 1/2, 0)": [28, 32, 35, 37, 38, 39, 43, 47, 49, 54, 58, 62, 72, 85, 106, 109, 111, 115, 137, 140, 141, 142, 143, 144, 145, 147, 150, 151, 151, 154, 244, 246, 249, 252, 256, 262], "q = (1/2, 1/2, 1/2)": [29, 29, 33, 33, 36, 37, 39, 41, 46, 48, 53, 54, 83, 89, 100, 104, 116, 128, 138, 141, 142, 142, 143, 144, 145, 145, 148, 150, 151, 152, 244, 245, 252, 254, 259, 262], "q = (1, 0, 1/2) ≡ (0, 1, 1/2)": [34, 34, 36, 36, 40, 40, 44, 44, 48, 48, 58, 58, 89, 89, 99, 99, 110, 110, 141, 141, 143, 143, 144, 144, 146, 146, 150, 150, 151, 151, 245, 245, 250, 250, 260, 260]}, "dispersion_cm-1": {"(ζ, 0, 0)": {"ζ = 0": [0, 0, 0, 29, 30, 37, 40, 43, 47, 56, 56, 60, 63, 109, 114, 114, 116, 118, 136, 136, 136, 138, 142, 143, 145, 146, 149, 150, 150, 156, 244, 246, 249, 250, 259, 264], "ζ = 1/2*": [24, 26, 36, 37, 39, 41, 42, 43, 47, 55, 60, 62, 75, 94, 95, 109, 115, 116, 136, 136, 142, 142, 144, 145, 146, 147, 150, 151, 151, 154, 244, 246, 250, 252, 256, 261], "ζ = 1": [25, 27, 30, 31, 37, 37, 38, 39, 47, 50, 56, 60, 73, 79, 112, 114, 116, 128, 135, 137, 140, 142, 142, 143, 145, 146, 149, 151, 152, 152, 244, 245, 253, 254, 256, 262]}, "(0, ζ, 0)": {"ζ = 0": [0, 0, 0, 29, 30, 37, 40, 43, 47, 55, 56, 61, 63, 109, 114, 114, 116, 118, 135, 136, 136, 139, 141, 144, 144, 148, 148, 150, 150, 158, 244, 246, 248, 250, 258, 266], "ζ = 1/2*": [15, 25, 32, 35, 36, 37, 41, 41, 45, 49, 52, 56, 61, 98, 111, 112, 120, 124, 132, 138, 140, 141, 142, 143, 145, 146, 147, 150, 151, 156, 244, 246, 251, 251, 257, 264], "ζ = 1": [25, 27, 30, 31, 37, 37, 38, 39, 47, 50, 56, 60, 73, 79, 112, 114, 116, 128, 135, 137, 140, 142, 142, 143, 145, 146, 149, 151, 152, 152, 244, 245, 253, 254, 256, 262]}, "(0, 0, ζ)": {"ζ = 0": [0, 0, 0, 29, 30, 37, 40, 43, 48, 55, 56, 60, 63, 109, 114, 114, 116, 118, 135, 136, 136, 137, 143, 143, 145, 147, 149, 150, 150, 157, 244, 246, 248, 249, 259, 265], "ζ = 1/4*": [15, 15, 29, 29, 38, 38, 39, 46, 47, 57, 57, 59, 61, 101, 114, 114, 115, 115, 135, 135, 136, 137, 143, 144, 147, 147, 149, 150, 151, 156, 244, 245, 248, 250, 260, 264], "ζ = 1/2": [25, 25, 25, 25, 38, 38, 46, 46, 56, 56, 60, 60, 77, 77, 114, 114, 115, 115, 135, 135, 136, 136, 144, 144, 147, 147, 150, 150, 154, 154, 244, 244, 249, 249, 262, 262]}}, "density_of_states": {"bin_width_cm-1": 20, "percent_of_modes": [1, 16, 16, 3, 3, 10, 7, 28, 0, 0, 0, 0, 14, 3]}, "mean_frequency_cm-1": 121, "mean_frequency_by_element_cm-1": {"Mg": 229, "Cd": 95, "Te": 103}, "debye_temperature_of_the_mean_frequency_K": 232, "widest_gap_cm-1": 86, "branch_groups": [{"branches": 30, "range_cm-1": [0, 158], "kinetic_energy_percent": {"Te": 58, "Cd": 40}}, {"branches": 6, "range_cm-1": [244, 266], "kinetic_energy_percent": {"Mg": 88, "Te": 12}}], "zero_point_energy_meV_per_atom": 22.5, "vibrational_free_energy_meV_per_atom": {"50 K": 21, "100 K": 13, "200 K": -16, "298 K": -57, "600 K": -225, "1000 K": -508}, "vibrational_entropy_J_per_K_mol_atoms": {"50 K": 9.4, "100 K": 20.2, "200 K": 34.9, "298 K": 44.3, "600 K": 61.4, "1000 K": 74.1}, "isochoric_heat_capacity_J_per_K_mol_atoms": {"50 K": 12.0, "100 K": 18.9, "200 K": 23.0, "298 K": 24.0, "600 K": 24.7, "1000 K": 24.9}, "isochoric_specific_heat_at_298_K_J_per_g_K": 0.228, "mean_on_site_force_constant_N_per_m": {"Mg": 81, "Cd": 76, "Te": 102}, "rms_displacement_along_one_axis_at_298_K_Å": {"Mg": 0.145, "Cd": 0.155, "Te": 0.133}, "rms_displacement_along_one_axis_at_0_K_Å": {"Mg": 0.064, "Cd": 0.049, "Te": 0.043}, "rms_displacement_by_axis_at_298_K_Å": {"Mg": {"a": 0.144, "b": 0.144, "c": 0.145}, "Cd": {"a": 0.155, "b": 0.154, "c": 0.155}, "Te": {"a": 0.133, "b": 0.132, "c": 0.134}}}, "ground_state": {"method": "r²SCAN+rVV10", "program": "dft", "energy_above_hull_meV_per_atom": 2, "magnetic_order": "none"}, "notes_on_the_results": {"notes": ["For the interpolation, each force constant, apart from the dipoles' part, which is summed by Ewald's method, is shared among its pair's periodic images, with weights that fall as the seventh power of their distance, and the shares are then adjusted to meet Born and Huang's conditions of rotational invariance and zero stress. That leaves the modes at the superlattice's own wavevectors as they were calculated.", "The zone's boundary is listed only where a wave doubles the cell. The softest mode there has 55% of its kinetic energy on Te and 42% on Cd. Cd moves furthest.", "The dispersion's lines are in the reciprocal axes of the conventional cell, and run from Γ up to the wave that doubles the primitive cell. A point with * is interpolated, which is least sure for the lowest branches, and can make a real mode imaginary, or an imaginary one real. At ζ = 0 the longitudinal modes have their shift for that direction."]}, "run_times": {"this_property": ["r²SCAN+rVV10 single point (12 atoms, 4×4×4 k-mesh): 50 s on 4 vCPUs (AMD EPYC).", "r²SCAN+rVV10 single point, 162 runs: from 11 s (12 atoms, 4×4×4 k-mesh) to 76 s (24 atoms, 32 k-points) on 16 vCPUs, summing to 88 min.", "r²SCAN DFPT permittivity and Born charges with their ground state (12 atoms, 36 k-points, 180-point k-mesh for the density and further k-points of its own for the field's response): 9 s on one H100 GPU.", "phonopy, phonon spectrum and thermal properties from given force constants (12 atoms): 3 s on 4 vCPUs (AMD EPYC).", "phonopy, phonon spectrum and thermal properties from given force constants (12 atoms): 20 s on 1 vCPU (Intel Xeon).", "phonopy, phonon density of states from given force constants (12 atoms): 7 s on 1 vCPU (Intel Xeon).", "phonopy, phonon dispersion from given force constants (12 atoms): 1 s on 1 vCPU (Intel Xeon).", "Together these used 24 vCPU-hours and 9 s of an H100."]}}